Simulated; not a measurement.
{"formula": "Ta2Ni3Pd4", "space_group": "C2/m", "property": "orbital make-up of the electronic states", "method": {"name": "r²SCAN, with Löwdin's projections of the states", "program": "our DFT code", "known_error": "In our tests on 61 crystals, our DFT code and VASP agreed within 0.05 eV on a centre and 1 point on a share nine times in ten, but another choice of orbitals often changes a share by 10 to 60% of itself, and typically moves a centre by 0.1 eV, or by 0.3 for an early metal's d and 0.7 for a metal's p."}, "notes": ["Our DFT code projects the states on free atoms' orbitals, made orthogonal by Löwdin's method, and our own script averages over energy, so counts and shares are approximate.", "A shell's centre is the mean energy of the middle 80% of its filled states, over all its element's atoms, and its marks are the means around their 10% and 90% points. Its count includes its share of the bonds, so a formally empty shell has one too.", "Energies are from the Fermi level, and states are counted down to −12 eV, or −17 for Ta 5d. A shell may have gaps between its marks, so its centre is a mean and needn't be a level. Weight in a distant band can pull a mark far out, and the centre too.", "Densities of states are of both spins, and are converged to about 5%, except beside narrow peaks and in dips. Those at the Fermi level are averaged over about 0.1 eV, so beside a steep edge they take in its tail.", "The rest of the states lies in shells that aren't named, such as most elements' outer s, or in no orbital, as between the atoms. Most metals' empty p shells aren't projected on, so their neighbours' counts and shares take in part of that weight.", "These states are calculated without spin–orbit coupling, which would split Ta 5d."], "values": {"filled_shells": {"Ta 5d": {"electrons_per_atom": 3.9, "centre_eV": -3.05, "lower_mark_eV": -5.4, "upper_mark_eV": -0.6}, "Ni 3d": {"electrons_per_atom": 8.8, "centre_eV": -1.64, "lower_mark_eV": -3.6, "upper_mark_eV": -0.6}, "Pd 4d": {"electrons_per_atom": 9.2, "centre_eV": -3.69, "lower_mark_eV": -5.4, "upper_mark_eV": -1.4}}, "states_at_the_fermi_level_per_eV_per_atom": 0.55, "mean_states_per_eV_per_atom_in_ranges_from_the_fermi_level": {"−1.5 to 0 eV": 1.42, "−0.3 to 0 eV": 0.78, "0 to 0.3 eV": 0.51, "0 to 1.5 eV": 0.44}, "shares_at_the_fermi_level_percent": {"Ni 3d": 36, "Ta 5d": 27, "Pd 4d": 16, "the rest": 21}, "states_at_the_fermi_level_per_eV_per_atom_of_its_element": {"Ta 5d": 0.67, "Ni 3d": 0.6, "Pd 4d": 0.19}}, "structure": {"cell": {"a": 8.752, "b": 3.769, "c": 8.054, "beta": 110.45}, "sites": [["Ta", "4i", 0.327, 0, 0.7663], ["Ni", "2a", 0, 0, 0], ["Ni", "4i", 0.3305, 0, 0.4462], ["Pd", "4i", 0.0093, 0, 0.3379], ["Pd", "4i", 0.3365, 0, 0.1109]], "relaxed_in": "r²SCAN", "starting_structure": "a calculated one from the Alexandria database"}, "ground_state": {"method": "r²SCAN", "program": "our DFT code", "energy_above_hull_meV_per_atom": 77, "magnetic_order": "none"}, "notes_on_the_results": {"notes": ["Within 1.5 eV of the Fermi level the density of states, per eV and atom and averaged over about 0.1 eV, is highest (2.11) at −1.15 eV. Within 1.5 eV of the Fermi level it is lowest (0.30) at +0.80 eV."]}, "run_times": {"this_property": ["Our DFT code, r²SCAN single point with density of states (9 atoms, 11×11×11 k-mesh, 20×20×20 k-mesh for the density of states): 2.8 min on 16 vCPUs (Intel Xeon)."]}}